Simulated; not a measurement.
{"formula": "SrTiO3", "space_group": "Pm-3m", "property": "the elastic constants, and the bulk, shear and Young's moduli, in a hybrid", "method": {"name": "small strains in a hybrid, starting from the crystal as relaxed in HSEsol", "program": "dft", "run_in": "HSEsol", "as_run": ["The DFT code strained the relaxed crystal in HSEsol. Its stresses are corrected for a coarse k-mesh by runs of r²SCAN."], "in_general": "The crystal is strained slightly along each independent direction, in the hybrid that relaxed it and its own magnetic order. Each cell's atoms are relaxed on a coarse k-mesh, and r²SCAN's change of stress on a fine one corrects for that, except in a magnetic or correlated insulator, or where a strain nearly closes r²SCAN's gap. The moduli are Hill's means at 0 K. The DFT code relaxes the crystal and each strained cell's atoms, and gives the stresses. Our own scripts combine them and fit the constants."}, "notes": ["The DFT code strained the relaxed crystal in HSEsol. Its stresses are corrected for a coarse k-mesh by runs of r²SCAN."], "structure": {"cell": {"a": 3.864}, "sites": [["Sr", "1a", 0, 0, 0], ["Ti", "1b", 0.5, 0.5, 0.5], ["O", "3c", 0, 0.5, 0.5]], "relaxed_in": "HSEsol", "starting_structure": "a measured one from the Crystallography Open Database"}, "values": {"bulk_modulus_in_GPa": 206, "shear_modulus_in_GPa": 131, "Young's_modulus_in_GPa": 325}, "notes_on_the_results": {"notes": ["Elastic constants in GPa (atoms relaxed under strains of about 1%): C₁₁ = 384, C₁₂ = 117, C₄₄ = 130.", "A polycrystal, by Hill's mean: bulk modulus 206 GPa, shear modulus 131 GPa, Young's modulus 325 GPa, Poisson's ratio 0.24.", "Held at the hybrid's lattice and not its own, and with its atoms relaxed, r²SCAN gives a bulk modulus of 218 GPa and a shear modulus of 134 GPa."]}, "run_times": {"this_calculation": ["r²SCAN relaxation in a fixed cell for the elastic constants, 3 runs (5 atoms, 500 k-points, 1 step): 3 to 8 s each on 4 vCPUs (Intel Xeon), summing to 19 s.", "HSEsol relaxation in a fixed cell for the elastic constants, 2 runs (5 atoms, 5×5×5 k-mesh, 1 step): 16 to 21 s each on 16 vCPUs (Intel Xeon).", "r²SCAN single point for the elastic constants, 4 runs (5 atoms): from 2 s (5×5×5 k-mesh) to 5 s (500 k-points) on 4 vCPUs (Intel Xeon), summing to 14 s.", "Together these used 12 vCPU-minutes."]}}